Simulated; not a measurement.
{"film": "hydrogenated amorphous silicon carbonitride (SiCN:H) with 21% H", "gas": "HCl", "bond": "Si–C", "reaction": "Si–C + HCl → Si–Cl + H–C", "method": "Plane-wave PAW DFT in VASP 6.6.1, at Γ, in fixed periodic cells with one molecule and no spin. The learned potential PET-MAD, with D3(BJ), proposed paths from each bond's roomiest sides, chose the bonds that DFT repeats, and chose the optimiser's steps. r²SCAN+rVV10 converged every minimum and saddle on its own forces at 400 eV, and relaxed down both sides of each saddle. Vibrations, and the energies that an outcome or a doubt quotes, are also at those settings. The other energies are single points at those structures, at 600 eV and with harder PAW datasets for most non-metals, in r²SCAN+rVV10, r²SCAN, rev-vdW-DF2 and PBE0-D3(BJ), of which the last three may prefer other structures. The top and the products were also tried as a triplet and with opposed spins, in r²SCAN+rVV10.", "cells": "The film is modelled by 5 periodic cells, with no surface, which were chosen from 12 for a low energy and a wide gap. Each was built from chosen groups, with no dangling bond, by Wooten, Winer and Weaire's bond switching on our own rough springs, at a chosen 2.35 g/cm³, so its chemistry is assumed, and a deposited film has more defects. The learned potential PET-MAD-S 1.6 then relaxed each, with or without a brief anneal, and kept whichever of 60 or more local disturbances lowered it, and r²SCAN+rVV10 relaxed it to zero stress. Relaxing them broke a few bonds in four of the five, so their gaps and their easiest reactions may be those of defects. This record uses 3 of them, with their atoms relaxed again in VASP.", "atoms_in_a_cell": {"Si": 46, "N": 32, "C": 26, "H": 28}, "check_against_measurements": "These reactions missed our check against the literature, which is thin, and covers only H₂O and H₂ at Si–O, Ge–O, Si–Si and Si–N. With zero-point energies, r²SCAN+rVV10's lowest energies of reaction were 0.5 to 1.6 eV under four measured enthalpies, in silica, a sodium silicate and amorphous silicon, with one sign right. That mean error of 1.1 eV, or 530% of their size, misses both our first mark of 35% and the looser 0.3 eV that replaced it. Looking afterwards, we found each measured value between our lowest and typical ones, so these quickly made cells' most strained bonds are probably weaker than those that such measurements see. Only two of three measured orders were right, as H₂ came out harder to free from silicon than from its nitride. Two barriers met their mark of 25% on average, which says little: H₂'s release from silicon was 36% too high, and SiO₂'s typical barrier for H₂O matched a value that a model only extrapolates from the growth of cracks.", "known_errors": "In 14 such reactions of small molecules, all four functionals put the top too low against CCSD(T), by 0.16 to 0.23 eV on average (12 to 18%). So their agreement doesn't bound the error, and a rate may be 10³ to 10⁴ times too high at 25 °C, though tunnelling would raise the true one. Their energies of reaction were 0.03 to 0.05 eV off (4 to 8%). At 26 bonds in films, none of them a sulphide or selenide, our second DFT code agreed in r²SCAN+rVV10 to about 0.01 eV (1 to 2%). So did a 2×2×2 mesh, but for In₂O₃ and silicon's Si–Si, where it was 0.05 to 0.08 eV higher (3 to 13%). The search can miss the molecule's lowest pose near a bond, which leaves a barrier too low. The rest is by the learned potential. In a cell twice as wide, tops moved by 0.05 eV on average (3%) and products by 0.08 eV (13%), mostly down. The choice of random bonds leaves a typical value unsure by about 0.2 eV (11% of a top, and 27% of an energy of reaction), and a lowest value depends on these cells' few most strained bonds. In eight cases of silicon's compounds with no metal, a search with twice the effort moved no lowest or median top or energy of reaction by over 0.07 eV (7% of their mean size).", "definitions": "The molecule H–Y splits across one of the film's bonds M–X, to give M–Y and X–H. Here M is Si, X is C, and Y is the molecule's Cl. Energies over the free gas include the strain of making room in a cell of fixed volume, which a surface would spare, and which can outweigh the bonds' own energies in a dense film or for a large molecule. The molecule reacts alone, inside the film. A second molecule, a surface, a charge or a radical can lower the barrier greatly. Other reactions, as where H goes to an atom that isn't bonded to M, weren't searched, and may be easier or end lower. These products too may lie lower once they have moved further apart. The top is the path's highest saddle, and the barrier counts from the lowest minimum found before it, which is usually the intact molecule near the bond or bound to M. Its way through the film to that minimum isn't included, and may be the slower step. The potential also proposed other forms of the molecule and of the products near the path's two ends, and the ways between those and the path weren't followed. The energy of reaction is that of the products' lowest form found. Where the film relaxed lower once the gas was taken away, energies count from that. Rates are for one bond, by harmonic transition-state theory, with no tunnelling or back reaction. Only the molecule, M, X and X's own H vibrate, none more softly than 60 cm⁻¹. A prefactor goes with the barrier as given, and so holds the zero-point term. The rate at 1 bar is the rate once there times the chance that a molecule is there, in equilibrium with an ideal gas, and free energies have each gas at 1 bar. The film needn't last at these temperatures.", "search": "The cells have 264 such bonds. The potential searched 24 at random, and 24 more whose tops or products were their cell's lowest in a quicker look at the rest. At the random ones it found products that didn't last at 15, other bonds reacting too or instead at 4, a saddle at 2, no path at 2 and the molecule splitting at another bond first at 1. Those counts aren't DFT's.", "summary_eV": {"the lowest top over the free gas": {"r²SCAN+rVV10": 0.44, "r²SCAN": 0.75, "rev-vdW-DF2": 0.47, "PBE0-D3(BJ)": 0.49, "note": "Of the 3 bonds studied, the molecule splits at another bond first at 1."}, "the barrier at the bond with the lowest top": {"r²SCAN+rVV10": 1.01, "r²SCAN": 1.02, "rev-vdW-DF2": 1.04, "PBE0-D3(BJ)": 1.07, "note": "Of the 3 bonds studied, the molecule splits at another bond first at 1."}, "the lowest energy of reaction": {"r²SCAN+rVV10": -1.29, "r²SCAN": -1.02, "rev-vdW-DF2": -1.01, "PBE0-D3(BJ)": -1.5, "note": "DFT gave no such value at any bond that was chosen for it, so it may be too high."}, "a typical top over the free gas": {"note": "Of the 2 typical bonds studied, the molecule splits at another bond first at 1."}, "a typical barrier": {"note": "Of the 2 typical bonds studied, the molecule splits at another bond first at 1."}, "a typical energy of reaction": {"r²SCAN+rVV10": -0.55, "r²SCAN": -0.25, "rev-vdW-DF2": -0.35, "PBE0-D3(BJ)": -0.72, "note": "It's over 2 bonds. The potential found a path of this reaction's own at only 2 of 24 random bonds."}}, "methods_agree_on": {"the sign of the lowest energy of reaction": true, "the sign of a typical energy of reaction": true, "the order of the bonds' tops": true, "the order of their energies of reaction": true}, "bonds": [{"cell": 1, "atoms_M_and_X": [13, 82], "chosen_for": "being typical", "outcome": "By DFT, the molecule splits at another bond first, so only these products are given, as DFT relaxed them from the potential's.", "over_the_free_gas_and_the_bare_film_eV": {"products": {"r²SCAN+rVV10": 0.19, "r²SCAN": 0.53, "rev-vdW-DF2": 0.31, "PBE0-D3(BJ)": 0.07}}, "r²SCAN+rVV10": {"zero-point_energies_to_add_eV": {"products": 0.16}, "bare_film": {"M's_neighbours_Å": "H 1.45, N 1.71, C 1.92, C 1.92", "X's_neighbours_Å": "Si 1.86, Si 1.91, Si 1.92, Si 2.05", "angles_at_X_from_M_degrees": [97, 111, 119], "distances_Å": {"M–X": 1.92}, "Bader_charges": {"M": 2.8, "X": -2.66}, "gap_at_Γ_eV": {"r²SCAN+rVV10": 3.15, "PBE0-D3(BJ)": 4.64}}, "products": {"distances_Å": {"M–X": 3.18, "M–Y": 2.01, "Y–H": 2.9, "X–H": 1.09}, "Bader_charges": {"M": 2.87, "X": -2.18, "Y": -0.78, "H": 0.1}, "Y's_neighbours_Å": "Si 2.01", "gap_at_Γ_eV": {"r²SCAN+rVV10": 3.11, "PBE0-D3(BJ)": 4.61}}, "atoms_about_M_in_the_products_Å": "Si(M) 0.00 0.00 0.00; H 0.42 -1.32 0.40; N -0.52 -0.50 -1.55; C -0.60 0.50 1.68; Cl(Y) 1.19 1.54 -0.48; H(H) 1.74 -1.24 0.11; H -1.00 0.22 -2.09; H -0.16 1.49 1.86; H -0.36 -2.61 -0.20; C(X) 2.79 -1.52 0.23; N 1.15 -1.89 2.59; Si 2.43 -2.57 1.75; Si 3.77 -0.23 1.15; Si 3.26 -1.64 -1.65; N 3.84 1.21 0.21; N -0.02 3.99 -1.64; H 2.03 -3.95 1.45; H 2.72 -4.26 -0.05; C 5.34 -1.09 1.03", "rates": {"25 °C": {"free_energy_of_reaction_eV": 0.8}, "400 °C": {"free_energy_of_reaction_eV": 1.41}, "900 °C": {"free_energy_of_reaction_eV": 2.2}}}}, {"cell": 2, "atoms_M_and_X": [1, 80], "chosen_for": "low products", "no_result": "r²SCAN+rVV10 gave no result here. The molecule split at another bond first."}, {"cell": 3, "atoms_M_and_X": [12, 94], "chosen_for": "a low top and being typical", "outcome": "The path has one saddle.", "over_the_free_gas_and_the_bare_film_eV": {"before the top": {"r²SCAN+rVV10": -0.57, "r²SCAN": -0.27, "rev-vdW-DF2": -0.57, "PBE0-D3(BJ)": -0.58}, "top": {"r²SCAN+rVV10": 0.44, "r²SCAN": 0.75, "rev-vdW-DF2": 0.47, "PBE0-D3(BJ)": 0.49}, "products": {"r²SCAN+rVV10": -1.29, "r²SCAN": -1.02, "rev-vdW-DF2": -1.01, "PBE0-D3(BJ)": -1.5}}, "barrier_eV": {"r²SCAN+rVV10": 1.01, "r²SCAN": 1.02, "rev-vdW-DF2": 1.04, "PBE0-D3(BJ)": 1.07}, "r²SCAN+rVV10": {"zero-point_energies_to_add_eV": {"before the top": 0.05, "top": -0.04, "products": 0.18}, "top's_imaginary_wavenumber_with_the_rest_of_the_film_held_per_cm": 736, "bare_film": {"M's_neighbours_Å": "N 1.67, N 1.77, C 1.88, C 1.96", "X's_neighbours_Å": "H 1.10, Si 1.94, Si 1.95, Si 1.96", "angles_at_X_from_M_degrees": [106, 114, 120], "distances_Å": {"M–X": 1.96}, "Bader_charges": {"M": 2.86, "X": -1.97}, "gap_at_Γ_eV": {"r²SCAN+rVV10": 1.75, "PBE0-D3(BJ)": 3.19}}, "before the top": {"distances_Å": {"M–X": 1.96, "M–Y": 4.27, "Y–H": 1.33, "X–H": 3.15}, "Bader_charges": {"M": 2.86, "X": -1.97, "Y": -0.43, "H": 0.37}, "Y's_neighbours_Å": "H 1.33", "gap_at_Γ_eV": {"r²SCAN+rVV10": 1.74, "PBE0-D3(BJ)": 3.17}}, "top": {"distances_Å": {"M–X": 2.24, "M–Y": 3.11, "Y–H": 1.72, "X–H": 1.33}, "Bader_charges": {"M": 2.84, "X": -1.73, "Y": -0.64, "H": 0.25}, "gap_at_Γ_eV": {"r²SCAN+rVV10": 1.77, "PBE0-D3(BJ)": 3.18}}, "products": {"distances_Å": {"M–X": 3.26, "M–Y": 2.13, "Y–H": 2.17, "X–H": 1.08}, "Bader_charges": {"M": 2.98, "X": -1.4, "Y": -0.77, "H": 0.05}, "Y's_neighbours_Å": "Si 2.13", "gap_at_Γ_eV": {"r²SCAN+rVV10": 1.74, "PBE0-D3(BJ)": 3.13}}, "atoms_about_M_at_the_top_Å": "Si(M) 0.00 0.00 0.00; N -0.70 1.47 0.29; N -1.27 -0.96 -0.71; C 0.32 -0.50 1.75; H(H) 1.75 0.00 -0.92; C(X) 1.22 1.04 -1.56; H -1.34 -0.97 -1.72; H 1.27 -1.02 1.89; H 2.29 0.93 0.90; H 0.75 -1.63 -2.34; Si -2.23 1.93 -0.38; Si -2.87 -0.82 0.09; H 1.83 0.56 -2.34; Cl(Y) 2.74 -1.35 -0.55; Si -0.20 1.65 -2.80; Si 2.27 2.59 -1.03; N 1.31 3.42 0.16; H 1.06 -3.75 0.06; N 0.43 0.92 -4.29; H 3.53 -2.51 1.40; H 3.82 0.92 -2.76; H 3.41 -3.77 -0.63", "rates": {"25 °C": {"log10_prefactor_per_s": 13.8, "log10_rate_once_there_per_s": -3.3, "log10_rate_at_1_bar_per_s": -3.3, "its_range_over_the_methods": [-6.5, -3.3], "free_energy_of_reaction_eV": -0.67}, "400 °C": {"log10_prefactor_per_s": 13.1, "log10_rate_once_there_per_s": 5.6, "log10_rate_at_1_bar_per_s": 2.7, "its_range_over_the_methods": [0.4, 2.7], "free_energy_of_reaction_eV": -0.07}, "900 °C": {"log10_prefactor_per_s": 13.0, "log10_rate_once_there_per_s": 8.6, "log10_rate_at_1_bar_per_s": 4.2, "its_range_over_the_methods": [2.9, 4.2], "free_energy_of_reaction_eV": 0.71}}}}, {"cell": 3, "atoms_M_and_X": [27, 88], "chosen_for": "a low top", "outcome": "The path has 2 saddles. The barrier counts from another minimum of the molecule's, which lies 0.35 eV under the path's start.", "over_the_free_gas_and_the_bare_film_eV": {"before the top": {"r²SCAN+rVV10": -0.58, "r²SCAN": -0.29, "rev-vdW-DF2": -0.59, "PBE0-D3(BJ)": -0.6}, "top": {"r²SCAN+rVV10": 0.75, "r²SCAN": 1.08, "rev-vdW-DF2": 0.74, "PBE0-D3(BJ)": 0.71}, "products": {"r²SCAN+rVV10": -0.06, "r²SCAN": 0.23, "rev-vdW-DF2": -0.02, "PBE0-D3(BJ)": -0.14}}, "barrier_eV": {"r²SCAN+rVV10": 1.34, "r²SCAN": 1.38, "rev-vdW-DF2": 1.32, "PBE0-D3(BJ)": 1.31}, "r²SCAN+rVV10": {"zero-point_energies_to_add_eV": {"before the top": 0.05, "top": -0.01, "products": 0.16}, "top's_imaginary_wavenumber_with_the_rest_of_the_film_held_per_cm": 1049, "each_step's_start,_saddle_and_end_over_the_path's_start,_at_the_search's_settings,_eV": [[0.0, 1.01, 0.78], [0.21, 0.41, 0.2]], "bare_film": {"M's_neighbours_Å": "N 1.71, N 1.79, C 1.83, C 1.94", "X's_neighbours_Å": "Si 1.82, Si 1.83, Si 1.83, Si 1.94", "angles_at_X_from_M_degrees": [85, 91, 134], "distances_Å": {"M–X": 1.94}, "Bader_charges": {"M": 2.92, "X": -2.85}, "gap_at_Γ_eV": {"r²SCAN+rVV10": 1.75, "PBE0-D3(BJ)": 3.19}}, "before the top": {"distances_Å": {"M–X": 1.93, "M–Y": 3.63, "Y–H": 1.36, "X–H": 3.58}, "Bader_charges": {"M": 2.92, "X": -2.85, "Y": -0.49, "H": 0.4}, "Y's_neighbours_Å": "H 1.36", "gap_at_Γ_eV": {"r²SCAN+rVV10": 1.79, "PBE0-D3(BJ)": 3.22}}, "top": {"distances_Å": {"M–X": 2.05, "M–Y": 3.2, "Y–H": 1.7, "X–H": 1.42}, "Bader_charges": {"M": 2.89, "X": -2.6, "Y": -0.62, "H": 0.28}, "gap_at_Γ_eV": {"r²SCAN+rVV10": 1.81, "PBE0-D3(BJ)": 3.24}}, "products": {"distances_Å": {"M–X": 2.9, "M–Y": 2.29, "Y–H": 3.84, "X–H": 1.09}, "Bader_charges": {"M": 2.87, "X": -2.15, "Y": -0.73, "H": 0.0}, "Y's_neighbours_Å": "Si 2.29", "gap_at_Γ_eV": {"r²SCAN+rVV10": 1.89, "PBE0-D3(BJ)": 3.35}}, "atoms_about_M_at_the_top_Å": "Si(M) 0.00 0.00 0.00; N 1.49 0.43 -0.69; N -0.96 1.46 0.18; C -0.56 -1.29 1.18; C(X) -0.23 -1.03 -1.76; H(H) 0.62 -1.82 -0.93; H -1.09 -0.86 2.02; H 0.23 -1.93 1.55; H 0.35 0.81 2.40; Si 1.29 -0.14 -2.30; Si -1.98 -0.19 -1.82; Si -1.87 -2.28 0.22; Si -0.84 2.55 -1.23; N -2.84 -0.97 -0.50; Cl(Y) 1.89 -2.59 -0.11; Si -0.59 -2.68 -2.49; N -1.34 -3.35 -1.06; N -2.69 -0.77 -3.18; N 0.94 -3.36 -2.91; H 0.86 -4.88 0.13; H 3.28 -4.61 1.39", "rates": {"25 °C": {"log10_prefactor_per_s": 13.1, "log10_rate_once_there_per_s": -9.5, "log10_rate_at_1_bar_per_s": -9.5, "its_range_over_the_methods": [-12.8, -9.0], "free_energy_of_reaction_eV": 0.54}, "400 °C": {"log10_prefactor_per_s": 12.8, "log10_rate_once_there_per_s": 2.8, "log10_rate_at_1_bar_per_s": -0.2, "its_range_over_the_methods": [-2.6, 0.1], "free_energy_of_reaction_eV": 1.14}, "900 °C": {"log10_prefactor_per_s": 12.7, "log10_rate_once_there_per_s": 7.0, "log10_rate_at_1_bar_per_s": 2.4, "its_range_over_the_methods": [1.0, 2.6], "free_energy_of_reaction_eV": 1.91}}}, "doubts": ["Some of these results are doubtful; see the notes after them."], "notes_on_the_results": {"doubts": ["The path's stretches weren't all joined by saddles' own descents, so it may have a further hump."]}}], "run_times": ["r²SCAN+rVV10 relaxation of the film alone, in VASP, 3 runs (132 atoms): 229 to 285 s each on 16 vCPUs (AMD EPYC).", "a search for the reaction's paths with the learned potential PET-MAD and D3(BJ), 3 runs (134 atoms): 11,098 to 17,051 s each on 8 vCPUs (AMD EPYC).", "r²SCAN+rVV10 search for the saddle and its two sides, in VASP, with the learned potential PET-MAD choosing the steps, 3 runs (134 atoms): 1,682 to 14,228 s each on 16 vCPUs (AMD EPYC, Intel Xeon).", "r²SCAN+rVV10 relaxation of the products, in VASP, with the learned potential PET-MAD choosing the steps, 4 runs (134 atoms): 226 to 489 s each on 16 vCPUs (AMD EPYC, Intel Xeon).", "single points in r²SCAN+rVV10, then rev-vdW-DF2, then r²SCAN, then PBE0-D3(BJ), in VASP, 10 runs (2 to 134 atoms): 176 to 1,666 s each on 16 vCPUs (AMD EPYC, Intel Xeon).", "r²SCAN+rVV10 vibrations of the reacting atoms, by finite differences, in VASP, 10 runs (132 to 134 atoms): 806 to 2,180 s each on 16 vCPUs (AMD EPYC, Intel Xeon).", "r²SCAN+rVV10 single points with no spin, opposed spins and as a triplet, in VASP, 5 runs (134 atoms): 398 to 606 s each on 16 vCPUs (AMD EPYC, Intel Xeon).", "r²SCAN+rVV10 relaxation of the film once the gas is taken out, in VASP, with the learned potential PET-MAD choosing the steps, 3 runs (132 atoms): 268 to 433 s each on 16 vCPUs (AMD EPYC, Intel Xeon).", "r²SCAN+rVV10 relaxation and vibrations of the free gas, in VASP (2 atoms): 303 s on 16 vCPUs (Intel Xeon)."]}